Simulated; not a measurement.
{"formula": "Ga3AlAs4", "space_group": "P-43m", "property": "Pockels effect", "method": {"name": "r²SCAN perturbation theory for χ⁽²⁾, the Raman tensors, the Born charges and the vibrations at Γ, in a clamped cell at 0 K and at low optical frequency", "program": "The DFT code, with our own scripts for combining those by Veithen, Gonze and Ghosez's formula", "known_error": "In our tests on three crystals whose gaps in r²SCAN are under 1.5 eV, CdSe's r was 0.9 times the measured one, GaAs's 1.4 times, and CuCl's had the wrong sign."}, "notes": ["r is in Voigt's notation, with x, y and z along a, b and c. Symmetry gives the entries that aren't listed, and all change sign in the inverted crystal.", "Each largest value is over all polarisations of the light and directions of the field. The field's sense, which isn't given, is the one that makes r positive, and its parts' signs follow that.", "A field E changes the refractive index n by −n³rE/2.", "A direction in square brackets is a lattice vector's.", "The remaining notes are on the crystal's structure and ground state.", "The gap in r²SCAN is typically 20 to 30% too narrow, by our tests."], "structure": {"cell": {"a": 5.671}, "sites": [["Ga", "3c", 0, 0.5, 0.5], ["Al", "1a", 0, 0, 0], ["As", "4e", 0.2498, 0.2498, 0.2498]], "relaxed_in": "r²SCAN", "starting_structure": "an ordered model of a disordered alloy, made by putting other elements into a structure from the Materials Project or the Crystallography Open Database and relaxing it with the learned potential PET-OMat"}, "values": {"largest_r_pm_per_V": 2.25, "largest_n3r_pm_per_V": 77.6, "largest_n3r_over_the_permittivity_along_the_field_pm_per_V": 6.16, "of_the_largest_r": {"light_polarised": "along [111]", "field": "along [111]", "electrons_part_pm_per_V": 3.2, "ions_part_pm_per_V": -0.96, "clamped_permittivity_along_the_field": 12.6, "vibrations_that_give_most": [{"frequency_cm-1": 257, "part_pm_per_V": -0.79, "kinetic_energy": "54% on Ga and 45% on As"}, {"frequency_cm-1": 360, "part_pm_per_V": -0.21, "kinetic_energy": "80% on Al and 18% on As"}]}, "r_pm_per_V": {"r41": -1.95}, "electrons_parts_pm_per_V": {"r41": -2.77}, "ions_parts_pm_per_V": {"r41": 0.83}, "refractive_index": 3.257}, "ground_state": {"method": "r²SCAN", "program": "dft", "energy_above_hull_meV_per_atom": 3, "magnetic_order": "none"}, "notes_on_the_results": {"notes": ["The electrons' response keeps r²SCAN's own gap, which is about 1.3 eV on its k-mesh, though a mesh can miss the band edges. The cell is clamped, as above its acoustic resonances, so the part that a piezoelectric strain adds is left out.", "The product n³r is largest for about the same light and field as r.", "The ratio of n³r to the clamped permittivity along the field is largest for about the same light and field as r."]}, "run_times": {"this_property": ["r²SCAN DFPT Raman tensors and χ⁽²⁾ with their ground state (8 atoms, 4×4×4 k-mesh, 10×10×10 k-mesh for the density and further k-points of its own for the field's response): 2.7 min on 16 vCPUs (AMD EPYC).", "r²SCAN DFPT Γ-point phonons, permittivity and Born charges with their ground state (8 atoms, 128 k-points, 432-point k-mesh for the density and further k-points of its own for the field's response): 35 s on 16 vCPUs (AMD EPYC).", "Together these used 52 vCPU-minutes."]}}